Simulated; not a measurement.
{"formula": "Ti4Ni2O", "space_group": "Fd-3m", "property": "core-level shift in X-ray photoemission", "of": {"line": "O 1s", "reference": "IrO₂, in space group 136"}, "method": {"name": "r²SCAN without spin–orbit coupling, with a core electron lifted to the Fermi level on one atom in a supercell of 28 atoms, and the valence electrons relaxed (ΔSCF). Our own script subtracts the reference crystal's result", "program": "VASP 6.6.1", "known_error": "Our only tests on magnets were ten lines of Fe, Co, Ni, NiO, Co₃Sn₂S₂, CuBi₂O₄ and VN (to which r²SCAN gives moments), of which divalent Cu's lay 1.5 eV below the measured one, and the others from 0.7 below to 0.4 above, while in ionic oxides without moments most lines were about 1 eV too high."}, "notes": ["The spins were started in the crystal's ferromagnetic order. The reference, IrO₂, is calculated with no moments allowed, so any shift includes what the moments themselves do.", "A positive shift is a higher binding energy than the reference's. The initial-state part is from the level's depth in the ground state, and the screening part is positive where the hole is screened less well than in the reference. Satellites, vibrations and surfaces are left out.", "The level's depth is from the crystal's own cell, and the screening part from two runs of the supercell with the same settings, with the hole and without. There the hole's atom is a species of its own, and the others may have softer PAW files.", "The reference was calculated at its measured structure.", "The remaining notes are on the crystal's structure and ground state.", "r²SCAN can give a metal moments that are too large, or that the real one lacks, and can choose the wrong order."], "structure": {"origin_choice": 2, "cell": {"a": 11.284}, "sites": [["Ti", "16c", 0, 0, 0], ["Ti", "48f", 0.4416, 0.125, 0.125], ["Ni", "32e", 0.207, 0.207, 0.207], ["O", "16d", 0.5, 0.5, 0.5]], "relaxed_in": "r²SCAN", "starting_structure": "a measured one from the Crystallography Open Database"}, "values": {"binding_energy_from_the_fermi_level_eV": 531.99, "binding_energy_shift_eV": 1.99, "initial_state_part_eV": 1.39, "screening_part_eV": 0.6, "counted_from": "the Fermi level", "reference_counted_from": "the Fermi level"}, "ground_state": {"method": "r²SCAN", "program": "our DFT code", "energy_above_hull_meV_per_atom": 0, "magnetic_order": "ferromagnetic"}, "run_times": {"this_property": ["VASP, r²SCAN ground state with its core levels, 2 runs: 61 s (6 atoms, 1,408 k-points) and 47 min (28 atoms, 7×7×7 k-mesh, spin-polarised) on 16 vCPUs (AMD EPYC).", "VASP, r²SCAN ΔSCF core-level binding energy from a ground state and a core-hole run, 2 runs: 9.0 min (28 atoms, 4×4×4 k-mesh, spin-polarised) and 15 min (48 atoms, 75 k-points) on 16 vCPUs (Intel Xeon).", "Together these used 19 vCPU-hours.", "Its runs, timed or not, include those on its reference."]}}